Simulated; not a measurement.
{"property": "capture of carriers at a defect's level", "host": "germanium", "formula": "Ge", "space_group": "Fd-3m", "defect": "Mn on a site of Ge", "symbol": "Mn_Ge", "level": "(-1/-2)", "series": ["Capture at the levels of Mn_Ge in germanium", "Capture at the (-1/-2) level of Mn_Ge in germanium, alone and with a neighbouring defect", "Capture at the (-1/-2) level of defects on a site of Ge in germanium", "Capture at the (-1/-2) level of Mn on a group-IV site, in several hosts"], "method": "Every value is calculated by DFT, and not measured, in our plane-wave PAW DFT code. Each is under its method's name: the screened hybrid HSE06; DD-r²SCAN, which is r²SCAN with a share of 1/ε∞ = 0.065 of unscreened exact exchange; the middle-range hybrid HISS; or plain r²SCAN, whose gap is too narrow. The cell has 216 sites, on the measured lattice (at 298 K, doi:10.1107/S0021889875010965), with a shifted 2×2×2 k-mesh and smooth cutoffs centred on 360 eV (HSE06 and HISS) and 480 eV (DD-r²SCAN and r²SCAN). The defect's runs and the band edges take large frozen cores for Ge. Each charge's start came from a search of many sites, shapes and spins in r²SCAN and HSE06. HSE06 relaxed those starts. To find two states that a downhill path joins, one charge's structure is then given the other charge and relaxed. Each method relaxed both states at those spins, and followed each along the line through the minima, with closed shells kept unpolarised. Lower electronic states were searched for at both minima's structures, and not at the other points. The points take a looser SCF tolerance than the default, which moved a test's energy by under 0.2 meV. Where the carrier leaves its orbital on the defect, the difference of the two curves is extended as a straight line. Levels have Kumagai and Oba's correction (Phys. Rev. B 89, 195205), and count from that method's own band edges. Cross-sections follow Alkauskas, Yan and Van de Walle (Phys. Rev. B 90, 075202), on each method's anharmonic curves. All take HSE06's electron–phonon coupling with the bands within 26 meV of the edge, uncorrected for the cell's charge, and a point charge's Sommerfeld factor at HSE06's harmonic mean mass. That analysis is by our own code. There is no spin–orbit coupling, dispersion term, vibrational entropy or narrowing of the gap by vibrations.", "lab_check": {"result": "This kind missed most of the marks that were set before it was compared with measurements. Only its levels passed. The figures are HSE06's, mostly for Si, Ge and GaN, and no gate oxide or silicon nitride was checked.", "levels": "Passed in HSE06 and DD-r²SCAN, and missed in the other two. 55 of 57 were found, and missed by 0.13 eV on average (10% of the gap), and by up to 0.67. DD-r²SCAN's missed by 0.13, HISS's by 0.18 and r²SCAN's by 0.28. Differences within a host missed by 0.14 eV, which is 90% of their mean size, though those over 0.2 eV had the right sign in 93% of pairs. The only three in oxides (Ga₂O₃ and ZnO) were all about 0.4 eV too shallow (34 to 71% of their depth). HSE06's gaps of GaN and AlN are 8% too narrow, and the other hybrids' 5 to 16% too wide. Oxides' gaps may be further off.", "relaxation_energies": "Missed. 20 were too large by 0.17 eV on average (53% of the measured mean), as an offset and not a factor, and the other hybrids' were larger still. In GaN about 0.07 eV of that comes from how the measured ones are defined. Changes within a host were good to 28%, and those over 0.1 eV had the right sign in 96% of pairs. Ten phonon energies were 37% too low, largely as they leave out the ions beyond the cell.", "light": "Missed. All 16 energies were too low, by 0.45 eV on average (17%; DD-r²SCAN's missed by 12% and HISS's by 11%) and by up to 1.3 in ZnO, though changes over 0.2 eV within a host all had the right sign. Ten widths in GaN were within 11% on average, but their order was unreliable.", "cross_sections": "Missed badly. 30 of 44 got a value. The 16 that release under three times their relaxation energy were off by a median factor of 10, and by up to 10⁵. The other 14 were off by a median factor of about 6,000, and by up to 10¹⁰ or more, nearly all too low, as were all 7 at attractive centres.", "barriers": "Missed. The cross-sections' own had a value for only 11, which missed by 0.02 eV on average, or as much as their size. Of the 16 classical barriers on the curves, 8 were under 0.1 eV, and the rest were 0.12 to 2.3 eV. So a high barrier or a small cross-section here doesn't show that the real capture is slow."}, "known_error": "A random sample, of 69 levels of 25 defects, was repeated in HSE06 in a cell about twice as large, at one k-point. In gaps over 2 eV the levels moved by 0.3% of the gap on average, the relaxation energies by 1.5% of their mean and the barriers by 5% of theirs. In narrower gaps those were 1.3%, 7% and 27%, the last mostly in a few cases. Cross-sections typically moved under twofold, but at worst by over 10⁵ (in Ge). By the later, fuller set of those repeats, about one in nine distances between the minima, and one in seven Huang–Rhys factors, moved by 10% or more. Searching 26 crossings in all coordinates changed their barriers by about 20% of their mean, and lowered 5 by over 0.1 eV. In a small cell, VASP's HSE06 repeated 172 sums of the two relaxation energies to 0.3% of their mean in the wider gaps, and to 0.5% in the narrower. In one more it ended in another electronic state, and was 55% higher. A barrier that rests on an extended curve is rough. Searching 47 defects again, with three times the random moves, found a state that was over 0.1 eV lower at 5 of their 154 stable charges (3%), all in oxides.", "definitions": "Q is the mass-weighted distance along the straight line from the higher charge's minimum (x = 0) to the lower's (x = 1). A charge's relaxation energy is its energy at the other's structure above its own minimum. Its phonon energy is from the cell's curvature along Q about that minimum, and its Huang–Rhys factor counts the phonons in its relaxation. A barrier on the curves is the least classical energy at which the two states meet, with the carrier at its band's edge. Tunnelling or a crossing off the line can make a real activation energy far lower, and a repulsive centre's field adds to it. Marcus's is (released − λ)²/4λ, for the mean relaxation energy λ, where the two are within twofold. A capture is inverted if it releases more than the final charge's relaxation energy. Light's energies are vertical ones, between the level and that band's edge. They're given where they lie in the gap and both charges keep the carrier on the defect, and don't show that it glows. A width is at half height, for a Gaussian. It takes one vibration along the line for all those in the cell, and so is narrower than they would give wherever soft and stiff ones both take part. A cross-section is for direct capture by many phonons alone, into one final structure, and is the coefficient over √(3kT/m), with the density-of-states mass. It leaves out capture through excited or hydrogen-like states, other vibrations, Auger capture and light, so a real one can be far larger. The carrier is taken to be in its band, though many oxides trap holes by themselves. A host's atom between the sites, with an empty site beside it, has sometimes just swung aside by about 1 Å, with its bonds whole. A small v is a vacancy.", "notes_with_values_in_HSE06_unless_they_name_another_method": ["Some of these results are doubtful; see the notes after them."], "band_gap_eV": {"HSE06": 0.79, "DD-r²SCAN": 0.7, "HISS": 1.06, "r²SCAN": 0.45}, "level_above_valence_band_eV": {"HSE06": 0.38, "DD-r²SCAN": 0.41, "HISS": 0.45, "r²SCAN": 0.37}, "distance_between_the_minima_u½Å": {"HSE06": 2.1, "DD-r²SCAN": 1.94, "HISS": 1.91, "r²SCAN": 1.73}, "longest_move_of_an_atom_Å": {"HSE06": 0.07, "DD-r²SCAN": 0.07, "HISS": 0.08, "r²SCAN": 0.06}, "states": [{"charge": -1, "net_spin_μB": 4, "structure_in_HSE06": "One Mn lies on a 4-fold site of Ge, with 4 Ge at 2.47 Å.", "relaxation_energy_eV": {"HSE06": 0.05, "DD-r²SCAN": 0.05, "HISS": 0.07, "r²SCAN": 0.03}, "phonon_energy_meV": {"HSE06": 10, "DD-r²SCAN": 10, "HISS": 13, "r²SCAN": 10}, "Huang_Rhys_factor": {"HSE06": 4.9, "DD-r²SCAN": 4.4, "HISS": 5.2, "r²SCAN": 3.2}}, {"charge": -2, "net_spin_μB": 5, "structure_in_HSE06": "One Mn lies on a 4-fold site of Ge, with 4 Ge at 2.46 Å.", "relaxation_energy_eV": {"HSE06": 0.06, "DD-r²SCAN": 0.06, "HISS": 0.09, "r²SCAN": 0.05}, "phonon_energy_meV": {"HSE06": 11, "DD-r²SCAN": 11, "HISS": 14, "r²SCAN": 11}, "Huang_Rhys_factor": {"HSE06": 5.9, "DD-r²SCAN": 5.1, "HISS": 6.1, "r²SCAN": 4.0}}], "electron_capture": {"reaction": "Mn_Ge(-1) + e⁻ → Mn_Ge(-2)", "centre": "repulsive", "energy_released_eV": {"HSE06": 0.41, "DD-r²SCAN": 0.29, "HISS": 0.62, "r²SCAN": 0.08}, "barrier_on_the_curves_eV": {"HSE06": 0.41, "DD-r²SCAN": 0.2, "HISS": 0.7, "r²SCAN": 0.01}, "Marcus's_barrier_eV": {"HSE06": 0.55, "DD-r²SCAN": 0.28, "HISS": 0.94, "r²SCAN": 0.01}, "emitted_light_eV": {"HSE06": 0.35, "DD-r²SCAN": 0.23, "HISS": 0.53}, "its_width_at_0_K_eV": {"HSE06": 0.06, "DD-r²SCAN": 0.06, "HISS": 0.08}, "absorbed_light_that_frees_the_carrier_eV": {"HSE06": 0.46, "DD-r²SCAN": 0.34, "HISS": 0.68, "r²SCAN": 0.11}, "doubts_on_the_cross_section": "In HSE06 the capture releases over three times its relaxation energy, where one vibration gives far too little, and other routes usually take over. The coupling along the line is very weak, as it is where symmetry forbids it, so other vibrations, or a band just past the edge, may carry the capture. The coupling is that of one of several orbitals of nearly the same energy, so the carrier's own may differ.", "direct_multiphonon_cross_section_at_300_K_cm²": {"HSE06": 1e-23, "DD-r²SCAN": 6.8e-21, "HISS": "under 1e-24", "r²SCAN": 1.2e-18}, "in_HSE06": {"coupling_eV_per_u½Å": 0.0003, "coupling_taken_at": "Mn_Ge(-2)", "Sommerfeld_factor_at_300_K": 0.17, "coefficient_at_300_K_cm³_per_s": 2.6e-16, "cross_section_cm²": {"150 K": "under 1e-24", "450 K": 5.3e-22}, "its_activation_energy_near_300_K_eV": 0.28}}, "hole_capture": {"reaction": "Mn_Ge(-2) + h⁺ → Mn_Ge(-1)", "centre": "attractive", "energy_released_eV": {"HSE06": 0.38, "DD-r²SCAN": 0.41, "HISS": 0.45, "r²SCAN": 0.37}, "barrier_rests_on_an_extended_curve_in": "HSE06, DD-r²SCAN, HISS and r²SCAN", "barrier_on_the_curves_eV": {"HSE06": 0.72, "DD-r²SCAN": 0.96, "HISS": 0.75, "r²SCAN": 0.87}, "Marcus's_barrier_eV": {"HSE06": 0.45, "DD-r²SCAN": 0.64, "HISS": 0.45, "r²SCAN": 0.7}, "emitted_light_eV": {"HSE06": 0.33, "DD-r²SCAN": 0.37, "HISS": 0.38, "r²SCAN": 0.33}, "its_width_at_0_K_eV": {"HSE06": 0.05, "DD-r²SCAN": 0.05, "HISS": 0.06}, "absorbed_light_that_frees_the_carrier_eV": {"HSE06": 0.44, "DD-r²SCAN": 0.47, "HISS": 0.53, "r²SCAN": 0.41}, "doubts_on_the_cross_section": "In HSE06 the capture releases over three times its relaxation energy, where one vibration gives far too little, and other routes usually take over. An attractive centre often captures much faster through its hydrogen-like states.", "direct_multiphonon_cross_section_at_300_K_cm²": {"HSE06": 1.7e-21, "DD-r²SCAN": 6.4e-24, "HISS": 1.1e-21, "r²SCAN": 7.7e-23}, "its_range_among_the_hybrids_in_decades": 2.4, "in_HSE06": {"coupling_eV_per_u½Å": 0.023, "coupling_taken_at": "Mn_Ge(-1)", "Sommerfeld_factor_at_300_K": 5.9, "coefficient_at_300_K_cm³_per_s": 3.2e-14, "cross_section_cm²": {"150 K": "under 1e-24", "450 K": 2.7e-19}, "its_activation_energy_near_300_K_eV": 0.35}}, "agreement_between_methods": {"the_level_lies": {"in the gap's lower half": "HSE06 and HISS", "in the gap's upper half": "DD-r²SCAN and r²SCAN"}, "the_lower_barrier_on_the_curves_is": {"the electron's": "HSE06, DD-r²SCAN, HISS and r²SCAN"}, "the_electron's_capture_is": {"inverted": "HSE06, DD-r²SCAN, HISS and r²SCAN"}, "the_hole's_capture_is": {"inverted": "HSE06, DD-r²SCAN, HISS and r²SCAN"}, "range_of_λ_among_the_hybrids_as_percent_of_its_mean": 41}, "atoms_in_HSE06": {"orbital_that_takes_the_carrier": "By Löwdin's projections at x = 0.5 and one k-point, which can make like atoms differ, it has 16% on Ge4 (mostly p), 7% on Ge3 (mostly p), 7% on Ge2 (mostly p) and 6% on Mn1 (mostly d), and 20% on the half of the atoms that is furthest from the defect.", "bonds_and_near_distances_that_change_most_Å_from_-1_to_-2": ["Ge6–Ge3 2.447 → 2.430", "Ge5–Ge4 2.447 → 2.430", "Ge8–Ge2 2.447 → 2.431", "Ge9–Ge4 2.447 → 2.431", "Ge1–Ge7 2.446 → 2.431", "Ge10–Ge3 2.446 → 2.431"], "columns": "atom | place at x = 0, in Å from the defect's middle | move to x = 1, in Å | moments at x = 0 and 1, in μB", "nearest_atoms": ["Mn1 | 0.00 0.00 0.00 | 0.00 0.00 0.00 | 4.25 4.41", "Ge1 | -1.45 1.37 -1.45 | 0.03 0.05 0.04 | -0.02 0.05", "Ge2 | -1.45 -1.37 1.46 | 0.03 -0.05 -0.04 | -0.02 0.05", "Ge3 | 1.46 -1.37 -1.45 | -0.04 -0.05 0.03 | -0.02 0.05", "Ge4 | 1.46 1.36 1.45 | -0.04 0.05 -0.04 | -0.02 0.05", "Ge5 | 0.03 2.81 2.83 | 0.01 0.03 0.01 | -0.01 0.01", "Ge6 | 0.03 -2.81 -2.83 | 0.01 -0.03 -0.01 | -0.01 0.01", "Ge7 | -2.83 2.81 -0.03 | -0.01 0.03 -0.01 | 0.00 0.01", "Ge8 | -2.82 -2.81 0.03 | -0.01 -0.03 0.01 | 0.00 0.01", "Ge9 | 2.83 2.81 0.03 | 0.01 0.03 0.01 | 0.00 0.01", "Ge10 | 2.83 -2.81 -0.03 | 0.01 -0.03 -0.01 | 0.00 0.01"]}, "curves_in_HSE06": {"columns": "x | Q in u½Å | the cell's energy in eV above its own minimum, of Mn_Ge(-1) | of Mn_Ge(-2). Brackets mark a point that the curve leaves out, as one charge's electrons are changing their state there or before it, and a dash one that wasn't obtained.", "points": ["-6.25 | -13.14 | 2.598 | (3.270)", "-4.63 | -9.75 | 1.405 | 2.058", "-3.11 | -6.54 | 0.614 | 1.095", "-1.60 | -3.37 | 0.156 | 0.437", "0.00 | 0.00 | 0.000 | 0.064", "0.25 | 0.53 | 0.003 | 0.036", "0.50 | 1.05 | 0.013 | 0.016", "0.75 | 1.58 | 0.029 | 0.004", "1.00 | 2.10 | 0.051 | 0.000", "2.48 | 5.21 | (0.194) | 0.138", "4.08 | 8.58 | – | 0.597", "5.72 | 12.04 | – | 1.398", "7.45 | 15.68 | – | 2.601"]}, "host_crystal": {"primitive_cell_Å": ["0.0000 2.8289 -2.8289", "-2.8285 -2.8288 0.0000", "0.0000 2.8289 2.8289"], "supercell_matrix": [[3, 6, 3], [3, 0, 3], [3, 0, -3]], "nearest_image_Å": 17, "means_over_directions_in_HSE06": {"optical_permittivity": 15.36, "static_permittivity": 15.4}, "masses_of_one_band_and_valley_in_HSE06": {"electron": {"density_of_states": 0.21, "harmonic_mean": 0.12}, "hole": {"density_of_states": 0.39, "harmonic_mean": 0.077}}}, "notes_on_the_results": {"notes_with_values_in_HSE06_unless_they_name_another_method": ["In r²SCAN the carrier changes its orbital on the defect between the minima. The curves keep to one orbital, so barriers beyond that change are less sure."]}, "run_times": ["HSE06 relaxation and search for lower electronic states in our DFT code, 3 runs (216 atoms): 61 to 97 s each on one H200.", "HSE06 in our DFT code: both charges' relaxations, the points of both curves, and the searches for lower electronic states (216 atoms): 509 s on one H200.", "HSE06 relaxation of the perfect supercell, and band edges in the primitive cell, in our DFT code (216 atoms): 15 s on one H100.", "HSE06 electron–phonon couplings with the band edges in our DFT code (216 atoms): 328 s on one H200.", "DD-r²SCAN in our DFT code: both charges' relaxations, the points of both curves, and the searches for lower electronic states (216 atoms): 884 s on one H200.", "DD-r²SCAN relaxation of the perfect supercell, and band edges in the primitive cell, in our DFT code (216 atoms): 20 s on one H200.", "HISS in our DFT code: both charges' relaxations, the points of both curves, and the searches for lower electronic states (216 atoms): 672 s on one H200.", "HISS relaxation of the perfect supercell, and band edges in the primitive cell, in our DFT code (216 atoms): 36 s on one H200.", "r²SCAN in our DFT code: both charges' relaxations, the points of both curves, and the searches for lower electronic states (216 atoms): 5,271 s on 32 vCPUs (AMD EPYC).", "r²SCAN relaxation of the perfect supercell, and band edges in the primitive cell, in our DFT code (216 atoms): 67 s on 32 vCPUs (AMD EPYC)."]}